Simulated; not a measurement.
{"formula": "Ca2HfO4", "space_group": "Pbam", "property": "refractive index and optical absorption", "method": {"name": "r²SCAN by independent particles, moved to HSE06's gap, without excitons, local fields, phonons or spin–orbit coupling", "program": "dft", "known_error": "In our tests on 54 crystals with direct gaps over 1.2 eV, it missed the refractive index measured below the gap by 3% on average, while Abbe numbers were about a quarter too high, and absorption near the edge was often only half the measured."}, "notes": ["The remaining notes are on the crystal's structure and ground state.", "The gap in r²SCAN is typically 20 to 30% too narrow, by our tests."], "caution": "The crystal's structure or ground state is in some doubt; see the notes after the results.", "structure": {"cell": {"a": 5.709, "b": 9.847, "c": 3.263}, "sites": [["Ca", "4g", 0.0669, 0.3195, 0], ["Hf", "2b", 0, 0, 0.5], ["O", "4g", 0.2278, 0.0445, 0], ["O", "4h", 0.138, 0.8066, 0.5]], "relaxed_in": "r²SCAN", "starting_structure": "a calculated one from the Materials Project"}, "values": {"refractive_index_at_long_wavelengths": 1.9, "electronic_permittivity": 3.59, "refractive_index_at_589_nm": 1.92, "refractive_index_at_589_nm_by_polarisation": {"along a": 1.91, "along b": 1.91, "along c": 1.95}, "birefringence_at_long_wavelengths": 0.04, "birefringence_at_589_nm": 0.043, "abbe_number": 47, "onset_of_direct_absorption_at_1_per_μm_eV": 5.84, "onset_above_band_gap_eV": 0.38, "onset_of_direct_absorption_at_10_per_μm_eV": 6.61, "direct_absorption_at_589_nm_per_μm": 0, "efficiency_of_an_ideal_solar_cell_0.5_μm_thick_by_direct_absorption_percent": 0.0}, "ground_state": {"method": "r²SCAN", "program": "dft", "energy_above_hull_meV_per_atom": 3, "magnetic_order": "none"}, "notes_on_the_results": {"notes": ["Every transition is moved up by 1.10 eV, which makes the least direct gap 5.46 eV, as in HSE06. That is also its band gap.", "The transition across r²SCAN's least direct gap, at Γ, is weak: its Kane energy 2|p|²/m is 0.30 eV, as a mean over polarisations (0.00 along a, 0.90 along b and 0.00 along c). The first transition at that point whose mean Kane energy is 1 eV or more lies 1.03 eV higher.", "Direct absorption that is under 1 per μm, but can still matter in a thick piece, begins at the least direct gap of 5.46 eV.", "Some polarisation reaches 1 per μm at 5.66 eV, and at 5.88 eV all of them do, a spread of 0.22 eV. By axis, it is first reached at 5.72 eV along a, 5.66 eV along b and 5.88 eV along c.", "Up to 12 eV, the mean ε₂, smoothed, has peaks of 5.0 at 8.1 eV, 4.8 at 8.7 eV and 5.2 at 10.6 eV.", "The onsets share the error of HSE06's gap. In our tests on crystals other than halides to which it gave 4 to 6 eV, HSE06 missed 14 measured band gaps by 0.4 eV on average, nearly always too narrow, and 28 edges of absorption by as much, either way.", "The remaining notes are on the crystal's structure and ground state.", "Learned potentials relaxed some other structures of this formula and put them higher, and DFT didn't calculate them, so one may still be lower."]}, "run_times": {"this_property": ["HSE06 single point with band energies (14 atoms, 30 k-points, bands at 2 k-points): 46 s on 16 vCPUs (AMD EPYC).", "r²SCAN single point with independent-particle optics, 2 runs (14 atoms, 135 k-points): 23 s (1 k-point for the optics, 55 empty bands) and 6.2 min (71 empty bands) on 4 vCPUs.", "Together these used 39 vCPU-minutes."]}}